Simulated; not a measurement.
{"formula": "Sr3Th2PuN6", "space_group": "C2/m", "property": "magnetic ordering temperature, exchange couplings and magnons", "method": {"name": "r²SCAN fit to collinear orders' energies, with a classical Monte Carlo", "program": "The DFT code and UppASD 6.0.2", "known_error": "Our tests had too few crystals with such spins to give its error."}, "notes": ["These values belong to the calculated collinear order, which may well not be the real one, and another order would have others.", "The couplings are from the energies of collinear orders, with the relaxed crystal held. 10 runs were made, in cells of up to 24 atoms. The k-meshes have 48 to 50 points.", "The Curie–Weiss temperature is much rougher than an ordering temperature, and can have the wrong sign where couplings compete.", "With the same couplings, quantum spins S would have mean-field and Curie–Weiss temperatures (S + 1)/S times as large as these classical ones.", "The remaining notes are on the crystal's structure and ground state.", "A partly filled 5f shell has several states in r²SCAN, and a calculation can end in one that is up to 0.1 eV per atom above the lowest, with another gap and another ranking of the magnetic orders.", "r²SCAN puts the filled 5f levels of plutonium too high and the empty ones too low, so the real gap may be much wider than r²SCAN's.", "r²SCAN can choose the wrong magnetic order, or give one to a crystal that really has none."], "caution": "The crystal's structure or ground state is in some doubt; see the notes after the results.", "structure": {"cell": {"a": 6.37, "b": 11.036, "c": 6.416, "beta": 109.38}, "sites": [["Sr", "2a", 0, 0, 0], ["Sr", "4g", 0, 0.3361, 0], ["Th", "4h", 0, 0.1659, 0.5], ["Pu", "2d", 0, 0.5, 0.5], ["N", "4i", 0.2409, 0, 0.7113], ["N", "8j", 0.2303, 0.3383, 0.707]], "relaxed_in": "r²SCAN", "starting_structure": "a calculated one from the Alexandria database"}, "values": {"curie_temperature_K": null}, "ground_state": {"method": "r²SCAN", "program": "dft", "energy_above_hull_meV_per_atom": 18, "magnetic_order": "ferromagnetic", "kind_of_order_is_decided_in_this_method": false}, "notes_on_the_results": {"notes": ["Because of the f moments of Pu, none of the figures below is given as a value.", "They are fitted to E = −Σ J e·e over pairs of unit vectors, so a positive J favours parallel spins. There are 5 couplings, out to 8.3 Å, which take in those of longer bonds. They have as many terms as there are energies, so nothing tests the fit. The spins are Pu 4.0 μB, by the orders' net moments. Spin–orbit coupling is left out, and the functional describes the f moments of Pu badly, so what follows may be far from the truth.", "The chief couplings in meV, each with the first atom's number of such neighbours: Pu–Pu +0.54 (4 at 6.37 Å), −0.47 (2 at 6.37 Å), +0.07 (2 at 6.42 Å), +0.15 (2 at 7.39 Å), +0.03 (4 at 8.26 Å).", "All of one atom's couplings add up to: Pu +1.78 meV.", "Cooled in UppASD, the model ends in a spiral with a period of about 24 Å, 0.10 meV per spin below this order. That gain is 9.6% of the cooled state's energy. In that state the Pu–Pu pairs at 6.37 Å that are parallel in this order have a mean cosine of +0.47, and the Pu–Pu pairs at 6.42 Å that are parallel in this order have a mean cosine of +0.42.", "In a classical Monte Carlo (UppASD) the cooled state orders at 4.2 K, against 7.4 K in mean field. That state isn't the collinear order that was calculated. The Curie–Weiss temperature is +6.9 K for these classical spins.", "The remaining notes are on the crystal's structure and ground state.", "The ground state's moments on plutonium are the spins alone, without the orbital moments that spin–orbit coupling brings. The real moments on plutonium, and their order, may be quite different, or they may vanish.", "The magnetic order is undecided, since the lowest states are too close to rank with confidence.", "The gap depends on the order: in r²SCAN and on the same k-points, another state, with opposed spins and no net moment, has a gap that is 0.27 eV wider."]}, "run_times": {"this_property": ["r²SCAN single point, 10 runs (24 atoms, spin-polarised): from 44 s (50 k-points) to 2.9 min (48 k-points) on 16 vCPUs (Intel Xeon), summing to 13 min.", "UppASD, classical Heisenberg Monte Carlo temperature scan with the model's ground state (1 spin and 7 couplings per cell, supercells of some thousands of spins): 18 s on 16 vCPUs (AMD EPYC).", "Together these used 3.6 vCPU-hours."]}}